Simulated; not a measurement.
{"formula": "LiTiTe2", "space_group": "P-3m1", "property": "relaxed structure and formation energy", "method": {"name": "r²SCAN", "program": "dft", "known_error": "On compounds other than oxides and halides in our tests, it missed measured formation enthalpies by 0.06 eV per atom and volumes by 1.6% on average. Its competing phases and elements may have used any of our builds. Put on one zero, their energies agreed within 0.13 meV per atom in nine of ten, but about one magnetic run in fifty ended in another state."}, "notes": ["A learned potential took the relaxation's first steps, and DFT finished it. No distortion of lower symmetry was looked for, except any that an order of spins or orbitals brings, so the crystal may be unstable against one.", "The values with spin–orbit coupling rest on a further run, with no atom moved and the spins started along c. All the others leave it out.", "The hull is built from a list of measured and predicted phases of these elements, in the same method. Most of those were relaxed by a learned potential and then loosely by DFT, which in a few left the potential's cell as it was.", "In our tests the cohesive energies of 22 transition metals missed by 0.4 eV per atom on average, and a compound carries its elements' errors in proportion.", "The states at the Fermi level are averaged over about 0.1 eV.", "The formation energy is relative to bcc Li, ω-Ti (lower in r²SCAN than its usual form) and trigonal Te.", "r²SCAN can give a metal moments that are too large, or that the real one lacks, and can choose the wrong order."], "caution": "Some of these results are doubtful; see the notes after them.", "structure": {"cell": {"a": 4.002, "c": 6.896}, "sites": [["Li", "1a", 0, 0, 0], ["Ti", "1b", 0, 0, 0.5], ["Te", "2d", "1/3", "2/3", 0.2624]], "relaxed_in": "r²SCAN", "before_relaxation": {"source": "a calculated one from the Materials Project", "space_group": "P-3m1", "cell": {"a": 4.002, "c": 6.879}, "sites": [["Li", "1a", 0, 0, 0], ["Ti", "1b", 0, 0, 0.5], ["Te", "2d", "1/3", "2/3", 0.2614]]}}, "values": {"formation_energy_eV_per_atom": -0.984, "energy_above_hull_meV_per_atom": 1, "cohesive_energy_eV_per_atom": 3.68, "band_gap_eV": 0.0, "states_at_fermi_level_per_eV_per_atom": 0.3, "unenhanced_sommerfeld_coefficient_mJ_per_K2_per_mol_of_atoms": 0.71, "density_g_per_cm3": 5.38, "volume_Å3_per_atom": 23.91, "magnetic_order": "ferromagnetic", "kind_of_order_is_decided_in_this_method": false, "net_moment_μB_per_formula_unit": 1.0, "formation_energy_with_spin_orbit_eV_per_atom": -0.976, "band_gap_with_spin_orbit_eV": 0.0, "states_at_fermi_level_with_spin_orbit_per_eV_per_atom": 0.32, "dimensions_of_bonding": 3, "is_polar": false, "nearest_neighbours_Å": {"Ti–Te": 2.83, "Li–Te": 2.93}, "neighbours": {"Li": "6 Te at 2.93 Å [LiTe₆ octahedron, angles 86 to 94°]", "Ti": "6 Te at 2.83 Å [TiTe₆ octahedron]", "Te": "3 Ti at 2.83 Å and 3 Li at 2.93 Å"}, "shortest_distances_of_other_pairs_Å": {"Li–Ti": 3.45}, "lowest_mixture_of_other_formulas": [{"formula": "Ti5Te8", "space_group": "C2/m", "share_of_atoms": 0.406, "formation_energy_eV_per_atom": -0.856, "structure_is_from": "the Materials Project"}, {"formula": "Li2Te", "space_group": "Fm-3m", "share_of_atoms": 0.375, "formation_energy_eV_per_atom": -1.196, "structure_is_from": "the Materials Project"}, {"formula": "Ti3Te4", "space_group": "C2/m", "share_of_atoms": 0.219, "formation_energy_eV_per_atom": -0.864, "structure_is_from": "the Materials Project"}], "energy_above_that_mixture_meV_per_atom": 1}, "notes_on_the_results": {"notes": ["Through its 6 Te, Li shares faces with 2 Ti, edges with 6 Li, and corners with 12 Ti. Through its 6 Te, Ti shares faces with 2 Li, edges with 6 Ti, and corners with 12 Li.", "Learned potentials relaxed some other structures of this formula and put them higher, and DFT didn't calculate them, so one may still be lower. The nearest is in space group R-3m, and is estimated to lie about 35 meV per atom higher.", "The relaxed crystal is itself among the listed phases, one from the Materials Project, and the Materials Project or the COD lists a sample in its space group.", "The magnetic order is undecided, since the lowest states are too close to rank with confidence.", "The Ti ions lie on a symmetry axis and, by a rough count from the net moment, may have their d level partly filled, and no run started from a Jahn–Teller distortion that alternates from ion to ion. So r²SCAN could have missed a gap that needs such a distortion, or an order of the orbitals or charges."]}, "run_times": {"relaxation_and_ground_state": ["r²SCAN single point, 4 runs: from 5 s (4 atoms, 576 k-points, light settings) to 10 s (8 atoms, 288 k-points, spin-polarised, light settings) on 4 vCPUs (AMD EPYC), summing to 31 s.", "r²SCAN single point, 6 runs (spin-polarised): from 7 s (8 atoms, 288 k-points, light settings) to 18 s (16 atoms, 144 k-points, light settings) on 16 vCPUs (AMD EPYC), summing to 79 s.", "r²SCAN relaxation (4 atoms, 450 k-points, spin-polarised, 6 steps): 15 s on 4 vCPUs (AMD EPYC).", "r²SCAN relaxation (4 atoms, 2,890 k-points, spin-polarised, 4 steps): 20 s on 16 vCPUs (AMD EPYC).", "r²SCAN single point with band energies, 2 runs (4 atoms, 2,890 k-points, spin-polarised): 13 s (bands at 11 k-points) and 19 s (bands at 274 k-points) on 16 vCPUs (AMD EPYC).", "r²SCAN single point with density of states (4 atoms, 1,764 k-points, spin-polarised): 10 s on 16 vCPUs (AMD EPYC).", "r²SCAN+SOC single point with density of states (4 atoms, 1,764 k-points): 74 s on 16 vCPUs (AMD EPYC).", "Together these used 60 vCPU-minutes."]}}